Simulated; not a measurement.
{"formula": "Y5Cu2Ga", "space_group": "I4/mcm", "property": "relaxed structure and formation energy", "method": {"name": "r²SCAN", "program": "dft", "known_error": "On alloys and other crystals with few anions or none in our tests, it missed measured formation enthalpies by 0.05 eV per atom and volumes by 1.5% on average. Its competing phases and elements may have used any of our builds. Put on one zero, their energies agreed within 0.13 meV per atom in nine of ten, but about one magnetic run in fifty ended in another state."}, "notes": ["The hull is built from a list of measured and predicted phases of these elements, in the same method. Most of those were relaxed by a learned potential and then loosely by DFT, which in a few left the potential's cell as it was.", "In our tests the cohesive energies of 22 transition metals missed by 0.4 eV per atom on average, and a compound carries its elements' errors in proportion.", "The states at the Fermi level are averaged over about 0.1 eV.", "A label such as Y1 counts that element's sites, in the structure's order.", "The formation energy is relative to hcp Y (ferromagnetic in r²SCAN, unlike the real metal; the moments lower that metal by about 40 meV per Y atom), fcc Cu and α-Ga.", "Our list of phases has no other structure of this formula, so none was compared."], "caution": "Some of these results are doubtful; see the notes after them.", "values": {"formation_energy_eV_per_atom": -0.286, "energy_above_hull_meV_per_atom": 40, "cohesive_energy_eV_per_atom": 4.19, "band_gap_eV": 0.0, "states_at_fermi_level_per_eV_per_atom": 1.17, "unenhanced_sommerfeld_coefficient_mJ_per_K2_per_mol_of_atoms": 2.76, "density_g_per_cm3": 5.44, "volume_Å3_per_atom": 24.45, "magnetic_order": "ferromagnetic", "kind_of_order_is_decided_in_this_method": false, "net_moment_μB_per_formula_unit": 0.83, "dimensions_of_bonding": 3, "is_polar": false, "nearest_neighbours_Å": {"Cu–Cu": 2.72, "Y–Cu": 2.92, "Y–Ga": 3.21}, "neighbours": {"Y1": "4 Cu at 3.06 Å, 2 Ga at 3.27 Å and 8 Y at 3.46 Å", "Y2": "3 Cu (2 at 2.92 and 1 at 3.01 Å), 2 Ga at 3.21 Å and 7 Y at 3.38 to 3.78 Å", "Cu": "1 Cu at 2.72 Å and 8 Y (4 at 2.92, 2 at 3.01 and 2 at 3.06 Å)", "Ga": "10 Y (8 at 3.21 and 2 at 3.27 Å)"}, "lowest_mixture_of_other_formulas": [{"formula": "YCu", "space_group": "Pnma", "share_of_atoms": 0.5, "formation_energy_eV_per_atom": -0.242, "structure_is_from": "the Materials Project"}, {"formula": "Y3Ga2", "space_group": "I4/mcm", "share_of_atoms": 0.312, "formation_energy_eV_per_atom": -0.653, "structure_is_from": "the Materials Project"}, {"formula": "Y", "share_of_atoms": 0.188}], "energy_above_that_mixture_meV_per_atom": 40}, "structure": {"cell": {"a": 7.735, "c": 13.08}, "sites": [["Y", "4c", 0, 0, 0], ["Y", "16l", 0.1614, 0.6614, 0.1444], ["Cu", "8h", 0.3758, 0.8758, 0], ["Ga", "4a", 0, 0, 0.25]], "relaxed_in": "r²SCAN", "before_relaxation": {"source": "a calculated one from the Alexandria database", "space_group": "I4/mcm", "cell": {"a": 7.772, "c": 13.065}, "sites": [["Y", "4c", 0, 0, 0], ["Y", "16l", 0.1597, 0.6597, 0.1457], ["Cu", "8h", 0.3741, 0.8741, 0], ["Ga", "4a", 0, 0, 0.25]]}}, "notes_on_the_results": {"notes": ["DFT reaches this structure both by itself and after a learned potential has taken the relaxation's first steps. No distortion of lower symmetry was looked for, except any that an order of spins or orbitals brings, so the crystal may be unstable against one.", "The relaxed crystal is itself among the listed phases, one from Alexandria.", "The magnetic order is undecided, since the lowest states are too close to rank with confidence. DFT often gives a metal weak moments that the real one lacks, so this one's may not be real."]}, "run_times": {"relaxation_and_ground_state": ["The learned potential PET-MAD, first guess at the structure, which DFT may not use (16 atoms): 14 s on 4 vCPUs (Intel Xeon).", "r²SCAN single point, 4 runs (16 atoms): from 32 s (5×5×5 k-mesh, light settings) to 2.3 min (3×3×3 k-mesh, spin-polarised) on 4 vCPUs (Intel Xeon), summing to 4.8 min.", "r²SCAN single point, 7 runs (16 atoms, spin-polarised): from 12 s to 93 s (both of those: 5×5×5 k-mesh, light settings) on 16 vCPUs, summing to 5.0 min.", "r²SCAN relaxation, 3 runs (16 atoms, 5×5×5 k-mesh, spin-polarised): from 22 s (2 steps) to 55 s (6 steps) on 16 vCPUs, summing to 1.9 min.", "r²SCAN relaxation (16 atoms, 36 k-points, 4 steps): 26 s on 4 vCPUs (Intel Xeon).", "r²SCAN single point with band energies (16 atoms, 245 k-points, bands at 70 k-points, spin-polarised): 50 s on 16 vCPUs (AMD EPYC).", "Together these used 2.4 vCPU-hours."]}}